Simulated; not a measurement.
{"formula": "TaMo2Te2Se4", "space_group": "P3m1", "property": "orbital make-up of the electronic states", "method": {"name": "r²SCAN+rVV10, with Löwdin's projections of the states", "program": "our DFT code", "known_error": "In our tests on 61 crystals, our DFT code and VASP agreed within 0.05 eV on a centre and 1 point on a share nine times in ten, but another choice of orbitals often changes a share by 10 to 60% of itself, and typically moves a centre by 0.1 eV, or by 0.3 for an early metal's d and 0.7 for a metal's p."}, "notes": ["Our DFT code projects the states on free atoms' orbitals, made orthogonal by Löwdin's method, and our own script averages over energy, so counts and shares are approximate.", "A shell's centre is the mean energy of the middle 80% of its filled states, over all its element's atoms, and its marks are the means around their 10% and 90% points. Its count includes its share of the bonds, so a formally empty shell has one too.", "Energies are from the Fermi level, and states are counted down to −17 eV. A shell may have gaps between its marks, so its centre is a mean and needn't be a level. Weight in a distant band can pull a mark far out, and the centre too.", "Densities of states are of both spins, and are converged to about 5%, except beside narrow peaks and in dips. Those at the Fermi level are averaged over about 0.1 eV, so beside a steep edge they take in its tail.", "The rest of the states lies in shells that aren't named, such as most elements' outer s, or in no orbital, as between the atoms. Most metals' empty p shells aren't projected on, so their neighbours' counts and shares take in part of that weight.", "These states are calculated without spin–orbit coupling, which would split Se 4p, Ta 5d and Te 5p.", "The remaining notes are on the crystal's structure and ground state.", "r²SCAN+rVV10 can give a metal moments that are too large, or that the real one lacks, and can choose the wrong order."], "caution": "The crystal's structure or ground state is in some doubt; see the notes after the results.", "values": {"filled_shells": {"Ta 5d": {"electrons_per_atom": 4.2, "centre_eV": -2.34, "lower_mark_eV": -7.4, "upper_mark_eV": -0.3}, "Mo 4d": {"electrons_per_atom": 5.2, "centre_eV": -3.35, "lower_mark_eV": null, "upper_mark_eV": -1.3}, "Te 5s": {"electrons_per_atom": 1.8, "centre_eV": -11.36, "lower_mark_eV": -12.9, "upper_mark_eV": -6.1}, "Te 5p": {"electrons_per_atom": 4.1, "centre_eV": -3.23, "lower_mark_eV": -5.9, "upper_mark_eV": -0.8}, "Se 4p": {"electrons_per_atom": 4.2, "centre_eV": -3.88, "lower_mark_eV": -5.9, "upper_mark_eV": -1.9}}, "states_at_the_fermi_level_per_eV_per_atom": 0.15, "mean_states_per_eV_per_atom_in_ranges_from_the_fermi_level": {"−1.5 to 0 eV": 0.46, "−0.3 to 0 eV": 0.34, "0 to 0.3 eV": 0.24, "0 to 1.5 eV": 0.54}, "shares_at_the_fermi_level_percent": {"Ta 5d": 54, "Te 5p": 40, "Mo 4d": 1, "Se 4p": 1, "the rest": 3}, "states_at_the_fermi_level_per_eV_per_atom_of_its_element": {"Ta 5d": 0.75, "Mo 4d": 0.008, "Te 5s": 0.001, "Te 5p": 0.28, "Se 4p": 0.004}}, "structure": {"cell": {"a": 3.387, "c": 21.053}, "sites": [["Ta", "1a", 0, 0, 0], ["Mo", "1a", 0, 0, 0.3607], ["Mo", "1b", "1/3", "2/3", 0.6683], ["Te", "1b", "1/3", "2/3", 0.0937], ["Te", "1b", "1/3", "2/3", 0.9064], ["Se", "1a", 0, 0, 0.5908], ["Se", "1a", 0, 0, 0.7458], ["Se", "1b", "1/3", "2/3", 0.2832], ["Se", "1b", "1/3", "2/3", 0.4382]], "relaxed_in": "r²SCAN+rVV10", "starting_structure": "a calculated one from the Alexandria database"}, "ground_state": {"method": "r²SCAN+rVV10", "program": "our DFT code", "energy_above_hull_meV_per_atom": 106, "magnetic_order": "ferromagnetic", "kind_of_order_is_decided_in_this_method": false}, "notes_on_the_results": {"notes": ["Part of Mo 4d lies far down, among the s bands, which pull its lower mark down to −7.7 eV, so that isn't given as a value.", "Within 1.5 eV of the Fermi level the density of states, per eV and atom and averaged over about 0.1 eV, is highest (1.17) at +1.40 eV. Within 1.5 eV of the Fermi level it is lowest (0.14) at +0.50 eV.", "The remaining notes are on the crystal's structure and ground state.", "The magnetic order is undecided, since the lowest states are too close to rank with confidence.", "The moments vanish in a run with spin–orbit coupling, so the magnetic order that is given may exist only without it."]}, "run_times": {"this_property": ["Our DFT code, r²SCAN+rVV10 single point with density of states (9 atoms, 432 k-points, 1,936-point k-mesh for the density of states, spin-polarised): 1.8 min on 16 vCPUs (AMD EPYC)."]}}